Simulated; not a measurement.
{"property": "XPS core-level shifts at a defect", "host": "silicon", "formula": "Si", "space_group": "Fd-3m", "defect": "Al on a site of Si next to an interstitial O", "symbol": "Al_Si–O_i(-1)", "charge": -1, "series": ["Core-level shifts of Al in silicon", "Core-level shifts of O in silicon", "Core-level shifts of the host's atoms around a guest on a site of Si next to an interstitial O in silicon"], "method": "Every value is calculated by DFT, and not measured, in the plane-wave PAW program VASP 6.6.1. The cell has 216 sites, on a lattice from r²SCAN in our DFT code, with one mean-value k-point, a cutoff of 410 eV and the PAW files Al_GW, O and Si_GW. The start is the lowest state of this charge in an earlier search of many sites, shapes and spins, in r²SCAN and HSE06. Its relaxation is in the meta-GGA r²SCAN, as a closed shell. That state's bonds, charges and core levels are used to choose at most three atoms, within 5.5 Å of the defect. On that structure, r²SCAN, the screened hybrid HSE06 and the GGA PBEsol give each one's binding energy as the difference of two total energies (ΔSCF), without and with a whole core hole. Its electron leaves the cell, the valence electrons relax, and the atoms and the other core electrons are held. The hole has no spin, and there is no spin–orbit coupling. Such an energy holds a constant of the PAW file, so only its shift is given, from a reference in the same supercell. Our own code aligns each cell with the perfect one by its far atoms' core levels, and takes out the potential of a charged defect's images, as Kumagai and Oba's point charges (Phys. Rev. B 89, 195205) in the crystal's calculated static permittivity. The warm-ups start from neutral atoms' density, which in a charged cell draws a harmless warning from VASP's mixer (BRMIX).", "definitions": "A positive shift is to a higher binding energy. It's that between two peaks of one sample, with one Fermi level, in the limit of few defects. A defect that moves the Fermi level also moves all the peaks together, which isn't counted. A charged defect's own potential is counted, with no screening by free carriers or by a nearby defect of the other sign. The initial-state part is from the Kohn–Sham core level in the ground state, and the screening part is the rest, which is negative where the electrons screen the hole better than at the reference. The final state is the one that an SCF with a closed shell reached, and there are no satellites, widths or intensities. Few atoms lie beside a dilute defect, so a shift doesn't show that its peak could be seen. A small v is a vacancy.", "lab_check": "This method missed its lab check, whose mark was a mean miss of 25%. On 36 shifts of a host's atom with one or two known bonds changed, r²SCAN's mean miss was 0.63 eV, or 56% of the measured shifts' mean size (59% in HSE06 and 52% in PBEsol). Of the 34 that were measured at 0.3 eV or more, it gave 33 the right sign and 1 almost no shift, but it gave the smaller shift of Si–H in silicon the wrong sign. All are lines of O, C, Si, Ge or As, so no metal's line was checked, and none was measured at a lone defect in a bulk crystal. They are of the same bond at a surface, at an interface or in a film, where its strain, screening and charge differ. Our shift was too large in 13 of the 14 where our defect was charged (mostly O–H), and too small in 15 of the 22 where it was neutral. On 6 shifts between two forms of a guest, mostly in heavily doped or implanted samples, r²SCAN's mean miss was 2.55 eV (89%), with every sign right. Most of that miss is from two shifts in SiO₂ between forms of opposite charge, which it made about 2.5 times too large.", "known_error": "In our tests in r²SCAN, a cell about twice as large moved 35 shifts at 16 charged defects by a mean 0.02 eV (1.5% of their mean size) and at most 0.08, and 12 shifts at 6 neutral ones by a mean 0.04 eV (6%) and at most 0.15, at a deep defect in silicon. A cutoff of 600 eV with harder PAW files for the light elements moved 20 shifts by a mean 0.01 eV (0.7%). Like atoms' core levels in the perfect cells differ by up to 0.04 eV, and mostly by under 0.01, so a shift of under 0.1 eV means little. Searching 61 defects again, with three times the random moves, found a lower state at 7 of their 183 stable charges (4%).", "notes": ["With one k-point, atoms that should be alike beside a deep defect in silicon can differ in their places and shifts, and the most shifted of them is the one given. ", "In our tests on a few gas molecules, the frozen core of this PAW file for Al put two Al 2p shifts a mean 0.15 eV (12%) off all-electron ΔSCF's in PySCF.", "In our tests on a few gas molecules, the frozen core of this PAW file for Si made Si 2p shifts about 10% larger than all-electron ΔSCF's in PySCF with bonds to F or Cl, and about 20% with bonds to O."], "lines": [{"line": "Al 2p", "atom": "Al1", "which": "the defect's own Al", "neighbours_in_r²SCAN": "1 O at 1.69 Å and 3 Si at 2.40 Å", "against": "the line of Al_Si(-1) in the same crystal", "shift_eV": {"r²SCAN": 0.12, "HSE06": 0.08, "PBEsol": 0.08}, "agreement_between_methods": "The three methods don't settle the sign, as at least one is within 0.1 eV of zero. They span 0.04 eV.", "parts_in_r²SCAN_eV": {"initial_state": -0.15, "screening": 0.27}, "alignment_and_images_included_in_r²SCAN_eV": 0.01, "reference_sites_in_r²SCAN": [{"neighbours": "4 Si at 2.41 to 2.42 Å"}]}, {"line": "O 1s", "atom": "O2", "which": "the defect's own O", "neighbours_in_r²SCAN": "1 Si at 1.59 Å and 1 Al at 1.69 Å", "against": "the line of O_i(0) in the same crystal", "shift_eV": {"r²SCAN": -1.39, "HSE06": -1.4, "PBEsol": -1.29}, "agreement_between_methods": "The three methods agree on the sign. They span 0.11 eV, or 8% of their mean size.", "parts_in_r²SCAN_eV": {"initial_state": -1.24, "screening": -0.15}, "alignment_and_images_included_in_r²SCAN_eV": -0.22, "reference_sites_in_r²SCAN": [{"neighbours": "2 Si at 1.61 Å"}]}, {"line": "Si 2p", "atom": "Si4", "which": "the Si whose bonds the defect changes most, or one of several such, which is on or near a site of its own, 2.4 Å from the nearest part of the defect", "neighbours_in_r²SCAN": "3 Si at 2.30 to 2.34 Å, 1 Al at 2.40 Å and 1 O at 2.95 Å", "against": "the line of Si in the perfect crystal", "shift_eV": {"r²SCAN": -1.07, "HSE06": -1.08, "PBEsol": -0.96}, "agreement_between_methods": "The three methods agree on the sign. They span 0.12 eV, or 12% of their mean size.", "parts_in_r²SCAN_eV": {"initial_state": -1.05, "screening": -0.02}, "alignment_and_images_included_in_r²SCAN_eV": -0.2, "reference_sites_in_r²SCAN": [{"neighbours": "4 Si at 2.36 Å"}]}], "structure_in_r²SCAN": {"shape": "One Al lies 0.44 Å from a 4-fold site of Si, with 1 O at 1.69 Å and 3 Si at 2.40 Å. One O lies between the sites, with 1 Si at 1.59 Å and 1 Al at 1.69 Å. Those two atoms are 1.69 Å apart.", "largest_force_eV_per_Å": 0.02, "triplet_above_the_closed_shell_at_this_structure_and_k_point_eV": 1.03, "nearest_and_most_shifted_atoms": {"columns": "atom, x, y and z (Å from the defect's middle), and initial-state shift (eV; Al 2p, O 1s and Si 2p) from its own site in the perfect crystal, or for one of the defect's own atoms from its reference", "rows": ["Al1 -0.387 0.418 0.627 -0.15", "O2 0.387 -0.418 -0.627 -1.24", "Si3 1.451 -1.424 -1.252 -0.35", "Si4 -1.650 1.687 -0.964 -1.05", "Si5 1.281 1.614 1.864 -0.97", "Si6 -1.587 -1.237 1.876 -0.99", "Si7 -0.074 -2.702 -2.454 -0.49", "Si8 2.730 0.115 -2.441 -0.49", "Si9 2.647 -2.609 0.374 -0.40", "Si10 -0.125 2.933 3.166 -0.32", "Si11 -2.907 0.161 3.177 -0.35", "Si12 -1.455 -1.206 -3.662 -0.19", "Si13 -2.957 2.993 0.407 -0.43", "Si14 -2.836 0.180 -2.310 -0.28", "Si15 1.241 1.493 -3.662 -0.19", "Si16 -0.144 2.875 -2.311 -0.29"]}, "references": {"Al_Si(-1)": "One Al lies on a 4-fold site of Si, with 4 Si at 2.41 to 2.42 Å.", "O_i(0)": "One O lies between the sites, with 2 Si at 1.61 Å. Of the host's other atoms, these have drawn apart: Si–Si from 2.36 to 3.21 Å."}, "primitive_cell_Å": ["0.0000 2.7221 -2.7221", "-2.7221 -2.7221 0.0000", "0.0000 2.7221 2.7221"], "supercell_matrix": [[-3, -6, -3], [-3, 0, 3], [-3, 0, -3]], "nearest_image_Å": 16.3}, "run_times": ["r²SCAN relaxation in VASP, with core levels and a triplet's single point, 2 runs (216 to 217 atoms): 3,315 to 3,955 s each on 16 vCPUs (AMD EPYC).", "r²SCAN relaxation of the perfect cell in VASP, with core levels and Bader charges (216 atoms): 645 s on 16 vCPUs (AMD EPYC).", "r²SCAN relaxation in VASP, with core levels, a triplet's single point and Bader charges (217 atoms): 2,161 s on 16 vCPUs (AMD EPYC).", "r²SCAN single point in VASP, and its Bader charges in critic2 (216 atoms): 600 s on 16 vCPUs (AMD EPYC).", "r²SCAN single points without a core hole and with each, in VASP, from a semilocal warm-up, 4 runs (216 to 217 atoms): 970 to 2,519 s each on 16 vCPUs (AMD EPYC).", "HSE06 single point without a core hole, in VASP, from a semilocal warm-up, 4 runs (216 to 217 atoms): 1,399 to 2,484 s each on 16 vCPUs (AMD EPYC).", "HSE06 single point with a core hole, in VASP, from a semilocal warm-up, 6 runs (216 to 217 atoms): 1,311 to 2,520 s each on 16 vCPUs (AMD EPYC).", "PBEsol single points without a core hole and with each, in VASP, from a semilocal warm-up, 4 runs (216 to 217 atoms): 401 to 1,189 s each on 16 vCPUs (AMD EPYC).", "PBEsol single point without a core hole, in VASP, from a semilocal warm-up (216 atoms): 205 s on 16 vCPUs (AMD EPYC)."]}